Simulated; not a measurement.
{"formula": "KLiZn2O3", "space_group": "P4_2/mnm", "property": "relaxed structure and formation energy", "method": {"name": "r²SCAN", "program": "dft", "known_error": "On oxides and halides in our tests, it missed measured formation enthalpies by 0.07 eV per atom and volumes by 1% on average. Its competing phases and elements may have used any of our builds. Put on one zero, their energies agreed within 0.13 meV per atom in nine of ten, but about one magnetic run in fifty ended in another state."}, "notes": ["A learned potential took the relaxation's first steps, and DFT finished it. No distortion of lower symmetry was looked for, except any that an order of spins or orbitals brings, so the crystal may be unstable against one.", "The hull is built from a list of measured and predicted phases of these elements, in the same method. Most of those were relaxed by a learned potential and then loosely by DFT, which in a few left the potential's cell as it was.", "A label such as O1 counts that element's sites, in the structure's order.", "The formation energy is relative to bcc K, bcc Li, hcp Zn and O₂ molecules.", "Our list of phases has no other structure of this formula, so none was compared.", "The gap of an oxide of Zn, Cd, In or tetravalent Sn in r²SCAN is often half the real one."], "values": {"formation_energy_eV_per_atom": -1.7, "energy_above_hull_meV_per_atom": 0, "cohesive_energy_eV_per_atom": 3.68, "band_gap_eV": 2.46, "gap_is_direct": true, "least_direct_gap_eV": 2.46, "density_g_per_cm3": 4.28, "volume_Å3_per_atom": 12.45, "magnetic_order": "none", "dimensions_of_bonding": 3, "is_polar": false, "nearest_neighbours_Å": {"Li–O": 1.92, "Zn–O": 1.93, "K–O": 2.92}, "neighbours": {"K": "8 O (4 at 2.92 and 4 at 3.00 Å) [KO₈ cube]", "Li": "4 O (2 at 1.92 and 2 at 1.93 Å) [LiO₄ tetrahedron, angles 105 to 122°]", "Zn": "4 O (1 at 1.93, 2 at 1.99 and 1 at 2.04 Å) [ZnO₄ tetrahedron, angles 98 to 116°]", "O1": "2 Li at 1.92 Å, 2 Zn at 2.04 Å and 4 K at 3.00 Å", "O2": "1 Li at 1.93 Å, 3 Zn (1 at 1.93 and 2 at 1.99 Å) and 2 K at 2.92 Å"}, "shortest_distances_of_other_pairs_Å": {"Li–Zn": 2.48, "K–K": 3.11, "Zn–Zn": 3.2, "K–Li": 3.25, "K–Zn": 3.32, "Li–Li": 3.37}, "lowest_mixture_of_other_formulas": [{"formula": "KLiZn3O4", "space_group": "Cm", "share_of_atoms": 0.643, "formation_energy_eV_per_atom": -1.692, "structure_is_from": "the Materials Project"}, {"formula": "KLiZnO2", "space_group": "C2/m", "share_of_atoms": 0.357, "formation_energy_eV_per_atom": -1.712, "structure_is_from": "the Materials Project"}], "energy_above_that_mixture_meV_per_atom": -1}, "structure": {"cell": {"a": 10.176, "c": 3.368}, "sites": [["K", "4f", 0.1079, 0.1079, 0], ["Li", "4g", 0.1988, 0.8012, 0], ["Zn", "8i", 0.1745, 0.4277, 0], ["O", "4f", 0.3654, 0.3654, 0], ["O", "8i", 0.1583, 0.6163, 0]], "relaxed_in": "r²SCAN", "before_relaxation": {"source": "a guess, made by putting other elements into another crystal's structure, and relaxing or resizing it with learned potentials", "space_group": "P4_2/mnm", "cell": {"a": 10.166, "c": 3.373}, "sites": [["K", "4f", 0.1086, 0.1086, 0], ["Li", "4g", 0.1985, 0.8015, 0], ["Zn", "8i", 0.1748, 0.4276, 0], ["O", "4f", 0.3657, 0.3657, 0], ["O", "8i", 0.1578, 0.6164, 0]]}}, "notes_on_the_results": {"notes": ["Through its 4 O, Li shares edges with 4 Zn, and corners with 2 Li (Li–O–Li 122°) and 2 Zn. Through its 4 O, Zn shares edges with 2 Li, and corners with 1 Li and 7 Zn (Zn–O–Zn 110 to 126°). That count leaves out K.", "The relaxed crystal is itself among the listed phases, one built by analogy with a form of RbLiZn₂O₃.", "No moments survive from a start with parallel spins.", "The band gap is direct, at Γ."]}, "run_times": {"relaxation_and_ground_state": ["The learned potential PET-MAD, first guess at the structure, which DFT may not use (28 atoms): 14 s on 4 vCPUs (AMD EPYC).", "r²SCAN single point, 2 runs (28 atoms): 30 s (32 k-points, spin-polarised) and 31 s (108 k-points) on 4 vCPUs (Intel Xeon).", "r²SCAN relaxation (28 atoms, 32 k-points, 6 steps): 25 s on 16 vCPUs (Intel Xeon).", "r²SCAN single point with band energies (28 atoms, 32 k-points, bands at 45 k-points): 16 s on 16 vCPUs (Intel Xeon).", "r²SCAN single point with band energies (28 atoms, 32 k-points, bands at 3 k-points): 25 s on 4 vCPUs (Intel Xeon).", "Together these used 18 vCPU-minutes."]}}